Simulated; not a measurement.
{"formula": "CaZnGe", "space_group": "P6_3/mmc", "property": "surface energy and work function", "of": {"face": "(1 0 -1 0)", "terminations": ["2 Ca, with ZnGe at 1.23 Å beneath it as cut", "ZnGe, with ZnGe at 1.23 Å beneath it as cut"]}, "method": {"name": "r²SCAN on a slab", "program": "dft", "known_error": "In our r²SCAN tests, work functions were 0.2 eV too low on average and up to 0.7 (37 faces of 16 crystals), and five elements' mean surface energies within 21% of measurement; compounds' are untested."}, "notes": ["The surface stress is rough: in our test on one face of a metal, it went from 0.8 to 1.9 N/m with the mesh and the thickness.", "The cut breaks 17.1 Ca–Ge (3.21 Å), 17.1 Ca–Zn (3.21 Å) and 5.7 Zn–Ge (2.46 Å) bonds per nm², for the two new faces together.", "The slab's two sides differ, so its energy and stress are their means, and any pair of numbers is in the order of the terminations.", "The slab is bare and stoichiometric. A learned potential (PET-OMat) chose its cut and starting positions, from which r²SCAN relaxed it, with its middle held. A reconstruction may have been missed, and no other thickness was tried."], "caution": "The crystal's structure or ground state is in some doubt; see the notes after the results.", "values": {"mean_surface_energy_J_per_m2": 1.27, "work_function_eV": [2.52, 4.79], "mean_tensile_surface_stress_averaged_over_directions_N_per_m": 1.1, "outer_atoms_move_out_from_slab_middle_A": [{"Ca": -0.2}, {"Zn": -0.14, "Ge": 0.04}]}, "structure": {"cell": {"a": 4.256, "c": 8.267}, "sites": [["Ca", "2a", 0, 0, 0], ["Zn", "2c", "1/3", "2/3", 0.25], ["Ge", "2d", "1/3", "2/3", 0.75]], "relaxed_in": "r²SCAN", "starting_structure": "a calculated one from the Materials Project", "slab": {"atoms": 24, "thickness_A": 14.7, "surface_cell": {"a": 4.26, "b": 8.27, "gamma": 90.0}}}, "ground_state": {"method": "r²SCAN", "program": "dft", "energy_above_hull_meV_per_atom": 0, "magnetic_order": "none"}, "notes_on_the_results": {"notes": ["Relaxing forms new Zn–Ge bonds of 2.49 Å in place of severed ones.", "Another cut of this face gives 1.27 J/m².", "The remaining notes are on the crystal's structure and ground state.", "Learned potentials relaxed some other structures of this formula and put them higher, and DFT didn't calculate them, so one may still be lower."]}, "run_times": {"this_property": ["The learned potential PET-OMat, first guess at the structure, which DFT may not use (6 atoms): 10 s on 4 vCPUs (AMD EPYC).", "The learned potential PET-OMat, screening and relaxations of candidate slabs, 3 runs (at most 112 atoms): from 30 s (1 face) to 7.0 min (13 faces) on 16 vCPUs (AMD EPYC), summing to 8.8 min.", "r²SCAN relaxation in a fixed cell, 5 runs (cell with vacuum): from 17 s (12 atoms, 81 k-points, 6 steps) to 68 s (24 atoms, 45 k-points, 7 steps) on 16 vCPUs (AMD EPYC), summing to 4.1 min.", "r²SCAN single point, 5 runs: from 20 s (12 atoms, 832 k-points) to 55 s (24 atoms, 91 k-points, cell with vacuum) on 16 vCPUs (AMD EPYC), summing to 3.2 min.", "r²SCAN single point, 4 runs: from 16 s (6 atoms, 1,352 k-points) to 70 s (6 atoms, 1,560 k-points) on 4 vCPUs (AMD EPYC), summing to 3.0 min.", "Together these used 4.5 vCPU-hours.", "These runs were for 5 cuts of its faces together."]}}